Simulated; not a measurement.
{"formula": "Ti6TaAl5", "space_group": "Cmmm", "property": "relaxed structure and formation energy", "method": {"name": "r²SCAN", "program": "dft", "known_error": "On alloys and other crystals with few anions or none in our tests, it missed measured formation enthalpies by 0.05 eV per atom and volumes by 1.5% on average. Its competing phases and elements may have used any of our builds. Put on one zero, their energies agreed within 0.13 meV per atom in nine of ten, but about one magnetic run in fifty ended in another state."}, "notes": ["A learned potential took the relaxation's first steps, and DFT finished it. No distortion of lower symmetry was looked for, except any that an order of spins or orbitals brings, so the crystal may be unstable against one.", "The values with spin–orbit coupling rest on a further run, with no atom moved. All the others leave it out.", "The hull is built from a list of measured and predicted phases of these elements, in the same method. Most of those were relaxed by a learned potential and then loosely by DFT, which in a few left the potential's cell as it was.", "In our tests the cohesive energies of 22 transition metals missed by 0.4 eV per atom on average, and a compound carries its elements' errors in proportion.", "The states at the Fermi level are averaged over about 0.1 eV.", "A label such as Ti1 counts that element's sites, in the structure's order.", "The formation energy is relative to ω-Ti (lower in r²SCAN than its usual form), bcc Ta and fcc Al.", "Our list of phases has no other structure of this formula, so none was compared."], "values": {"formation_energy_eV_per_atom": -0.348, "energy_above_hull_meV_per_atom": 47, "cohesive_energy_eV_per_atom": 4.85, "band_gap_eV": 0.0, "states_at_fermi_level_per_eV_per_atom": 0.79, "unenhanced_sommerfeld_coefficient_mJ_per_K2_per_mol_of_atoms": 1.86, "density_g_per_cm3": 5.13, "volume_Å3_per_atom": 16.27, "magnetic_order": "none", "formation_energy_with_spin_orbit_eV_per_atom": -0.348, "band_gap_with_spin_orbit_eV": 0.0, "states_at_fermi_level_with_spin_orbit_per_eV_per_atom": 0.79, "dimensions_of_bonding": 3, "is_polar": false, "nearest_neighbours_Å": {"Ti–Al": 2.67, "Ti–Ta": 2.76}, "neighbours": {"Ti1": "6 Al (2 at 2.67, 2 at 2.71 and 2 at 2.77 Å), 2 Ta at 2.81 Å and 6 Ti (1 at 3.00, 4 at 3.22 and 1 at 3.36 Å)", "Ti2": "7 Al at 2.73 to 2.87 Å, 1 Ta at 2.76 Å and 6 Ti at 3.07 to 3.29 Å", "Ta": "8 Ti (4 at 2.76 and 4 at 2.81 Å) and 6 Al (4 at 3.07 and 2 at 3.18 Å)", "Al1": "8 Ti (4 at 2.71 and 4 at 2.82 Å), 2 Ta at 3.18 Å and 4 Al at 3.24 Å", "Al2": "8 Ti (2 at 2.67, 4 at 2.74 and 2 at 2.87 Å), 2 Ta at 3.07 Å and 2 Al at 3.19 Å", "Al3": "8 Ti (2 at 2.73, 2 at 2.77 and 4 at 2.79 Å) and 6 Al (2 at 3.12, 2 at 3.19 and 2 at 3.24 Å)"}, "lowest_mixture_of_other_formulas": [{"formula": "TiAl", "space_group": "P4/mmm", "share_of_atoms": 0.583, "formation_energy_eV_per_atom": -0.444, "structure_is_from": "the Materials Project"}, {"formula": "TiTaAl", "space_group": "P6_3/mmc", "share_of_atoms": 0.25, "formation_energy_eV_per_atom": -0.349, "structure_is_by_analogy": true}, {"formula": "Ti3Al", "space_group": "P6_3/mmc", "share_of_atoms": 0.167, "formation_energy_eV_per_atom": -0.296, "structure_is_from": "the Materials Project"}], "energy_above_that_mixture_meV_per_atom": 47}, "structure": {"cell": {"a": 4.514, "b": 13.614, "c": 6.354}, "sites": [["Ti", "4k", 0, 0, 0.264], ["Ti", "8n", 0, 0.3313, 0.2413], ["Ta", "2b", 0.5, 0, 0], ["Al", "2c", 0.5, 0, 0.5], ["Al", "4i", 0, 0.1529, 0], ["Al", "4j", 0, 0.1709, 0.5]], "relaxed_in": "r²SCAN", "before_relaxation": {"source": "a calculated one from the Alexandria database", "space_group": "Cmmm", "cell": {"a": 4.533, "b": 13.668, "c": 6.356}, "sites": [["Ti", "4k", 0, 0, 0.2647], ["Ti", "8n", 0, 0.3312, 0.2415], ["Ta", "2b", 0.5, 0, 0], ["Al", "2c", 0.5, 0, 0.5], ["Al", "4i", 0, 0.153, 0], ["Al", "4j", 0, 0.1708, 0.5]]}}, "notes_on_the_results": {"notes": ["No lower state came from starting with parallel or opposed spins."]}, "run_times": {"relaxation_and_ground_state": ["The learned potential PET-MAD, first guess at the structure, which DFT may not use (12 atoms): 21 s on 4 vCPUs (AMD EPYC).", "r²SCAN single point, 13 runs (12 atoms): from 14 s (162 k-points, light settings) to 71 s (162 k-points, spin-polarised, light settings) on 4 vCPUs (Intel Xeon), summing to 8.4 min.", "r²SCAN single point, 5 runs: from 10 s (24 atoms, 81 k-points, spin-polarised, light settings) to 44 s (12 atoms, 162 k-points, spin-polarised, light settings) on 16 vCPUs, summing to 97 s.", "r²SCAN relaxation (12 atoms, 192 k-points, 5 steps): 12 s on 16 vCPUs (Intel Xeon).", "r²SCAN single point with band energies (12 atoms, 216 k-points, bands at 214 k-points): 16 s on 16 vCPUs (Intel Xeon).", "r²SCAN single point with density of states (12 atoms, 135 k-points, 1,080-point k-mesh for the density of states): 6 s on 16 vCPUs (AMD EPYC).", "r²SCAN+SOC single point with density of states (12 atoms, 135 k-points, 1,080-point k-mesh for the density of states): 18 s on 16 vCPUs (AMD EPYC).", "Together these used 75 vCPU-minutes."]}}